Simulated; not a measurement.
{"property": "capture of carriers at a defect's level", "host": "zircon, ZrSiO₄", "formula": "ZrSiO4", "space_group": "I4_1/amd", "defect": "a vacancy of Si", "symbol": "v_Si", "level": "(-2/-3)", "method": "Every value is calculated by DFT, and not measured, in our plane-wave PAW DFT code. Each is under its method's name: the screened hybrid HSE06; DD-r²SCAN, which is r²SCAN with a share of 1/ε∞ = 0.257 of unscreened exact exchange; the middle-range hybrid HISS; or plain r²SCAN, whose gap is too narrow. The cell has 180 sites, on r²SCAN's lattice, with one mean-value k-point and smooth cutoffs centred on 510 eV (HSE06 and HISS) and 540 eV (DD-r²SCAN and r²SCAN). Each charge's start came from a search of many sites, shapes and spins in r²SCAN and HSE06, on an earlier build. HSE06 relaxed those starts. To find two states that a downhill path joins, one charge's structure is then given the other charge and relaxed. Each method relaxed both states at those spins, and followed each along the line through the minima, with closed shells kept unpolarised. Lower electronic states were searched for at both minima's structures, and not at the other points. The points take a looser SCF tolerance than the default, which moved a test's energy by under 0.2 meV. Where the carrier leaves its orbital on the defect, the difference of the two curves is extended as a straight line. Levels have Kumagai and Oba's correction (Phys. Rev. B 89, 195205), and count from that method's own band edges. The ions beyond the cell are added, as a second vibration that a point charge displaces, to the relaxation energies, Huang–Rhys factors, light, barriers and cross-sections. Cross-sections follow Alkauskas, Yan and Van de Walle (Phys. Rev. B 90, 075202), on each method's anharmonic curves. All take HSE06's electron–phonon coupling with the bands within 26 meV of the edge, uncorrected for the cell's charge, and a point charge's Sommerfeld factor at HSE06's harmonic mean mass. That analysis is by our own code. There is no spin–orbit coupling, dispersion term, vibrational entropy or narrowing of the gap by vibrations.", "lab_check": {"result": "This kind missed most of the marks that were set before it was compared with measurements. Only its levels passed. The figures are HSE06's, mostly for Si, Ge and GaN, and no gate oxide or silicon nitride was checked.", "levels": "Passed in HSE06 and DD-r²SCAN, and missed in the other two. 55 of 57 were found, and missed by 0.13 eV on average (10% of the gap), and by up to 0.67. DD-r²SCAN's missed by 0.13, HISS's by 0.18 and r²SCAN's by 0.28. Differences within a host missed by 0.14 eV, which is 90% of their mean size, though those over 0.2 eV had the right sign in 93% of pairs. The only three in oxides (Ga₂O₃ and ZnO) were all about 0.4 eV too shallow (34 to 71% of their depth). HSE06's gaps of GaN and AlN are 8% too narrow, and the other hybrids' 5 to 16% too wide. Oxides' gaps may be further off.", "relaxation_energies": "Missed. 20 were too large by 0.17 eV on average (53% of the measured mean), as an offset and not a factor, and the other hybrids' were larger still. In GaN about 0.07 eV of that comes from how the measured ones are defined. Changes within a host were good to 28%, and those over 0.1 eV had the right sign in 96% of pairs. Ten phonon energies were 37% too low, largely as they leave out the ions beyond the cell.", "light": "Missed. All 16 energies were too low, by 0.45 eV on average (17%; DD-r²SCAN's missed by 12% and HISS's by 11%) and by up to 1.3 in ZnO, though changes over 0.2 eV within a host all had the right sign. Ten widths in GaN were within 11% on average, but their order was unreliable.", "cross_sections": "Missed badly. 30 of 44 got a value. The 16 that release under three times their relaxation energy were off by a median factor of 10, and by up to 10⁵. The other 14 were off by a median factor of about 6,000, and by up to 10¹⁰ or more, nearly all too low, as were all 7 at attractive centres.", "barriers": "Missed. The cross-sections' own had a value for only 11, which missed by 0.02 eV on average, or as much as their size. Of the 16 classical barriers on the curves, 8 were under 0.1 eV, and the rest were 0.12 to 2.3 eV. So a high barrier or a small cross-section here doesn't show that the real capture is slow."}, "known_error": "A random sample, of 69 levels of 25 defects, was repeated in HSE06 in a cell about twice as large, at one k-point. In gaps over 2 eV the levels moved by 0.3% of the gap on average, the relaxation energies by 1.5% of their mean and the barriers by 5% of theirs. In narrower gaps those were 1.3%, 7% and 27%, the last mostly in a few cases. Cross-sections typically moved under twofold, but at worst by over 10⁵ (in Ge). By the later, fuller set of those repeats, about one in nine distances between the minima, and one in seven Huang–Rhys factors, moved by 10% or more. Searching 26 crossings in all coordinates changed their barriers by about 20% of their mean, and lowered 5 by over 0.1 eV. In a small cell, VASP's HSE06 repeated 172 sums of the two relaxation energies to 0.3% of their mean in the wider gaps, and to 0.5% in the narrower. In one more it ended in another electronic state, and was 55% higher. A barrier that rests on an extended curve is rough. Searching 61 defects again, with three times the random moves, found a lower state at 7 of their 183 stable charges (4%).", "definitions": "Q is the mass-weighted distance along the straight line from the higher charge's minimum (x = 0) to the lower's (x = 1). A charge's relaxation energy is its energy at the other's structure above its own minimum. Its phonon energy is from the cell's curvature along Q about that minimum, and its Huang–Rhys factor counts the phonons in its relaxation. A barrier on the curves is the least classical energy at which the two states meet, with the carrier at its band's edge. Tunnelling or a crossing off the line can make a real activation energy far lower, and a repulsive centre's field adds to it. Marcus's is (released − λ)²/4λ, for the mean relaxation energy λ, where the two are within twofold. A capture is inverted if it releases more than the final charge's relaxation energy. Light's energies are vertical ones, between the level and that band's edge. They're given where they lie in the gap and both charges keep the carrier on the defect, and don't show that it glows. A width is at half height, for a Gaussian. It takes one vibration along the line for all those in the cell, and so is narrower than they would give wherever soft and stiff ones both take part. A cross-section is for direct capture by many phonons alone, into one final structure, and is the coefficient over √(3kT/m), with the density-of-states mass. It leaves out capture through excited or hydrogen-like states, other vibrations, Auger capture and light, so a real one can be far larger. The carrier is taken to be in its band, though many oxides trap holes by themselves. A host's atom between the sites, with an empty site beside it, has sometimes just swung aside by about 1 Å, with its bonds whole. A small v is a vacancy.", "band_gap_eV": {"HSE06": 6.46, "DD-r²SCAN": 7.68, "HISS": 7.42, "r²SCAN": 5.24}, "level_above_valence_band_eV": {"HSE06": 5.78, "DD-r²SCAN": 6.39, "HISS": 6.47, "r²SCAN": 4.86}, "distance_between_the_minima_u½Å": {"HSE06": 2.35, "DD-r²SCAN": 2.38, "HISS": 2.3, "r²SCAN": 2.31}, "longest_move_of_an_atom_Å": {"HSE06": 0.15, "DD-r²SCAN": 0.16, "HISS": 0.15, "r²SCAN": 0.15}, "part_of_each_relaxation_energy_from_ions_beyond_the_cell_eV": 0.29, "states": [{"charge": -2, "net_spin_μB": 0, "structure_in_HSE06": "One O lies 0.74 Å from a 3-fold site of O, with 1 O at 1.42 Å and 2 Zr at 2.11 to 2.13 Å. A 4-fold site of Si is empty, 1.85 Å from the O. A 3-fold site of O is empty, 3.20 Å from the O. The two empty sites are 1.62 Å apart.", "relaxation_energy_eV": {"HSE06": 0.99, "DD-r²SCAN": 1.04, "HISS": 1.05, "r²SCAN": 0.94}, "phonon_energy_meV": {"HSE06": 33, "DD-r²SCAN": 34, "HISS": 35, "r²SCAN": 32}, "Huang_Rhys_factor": {"HSE06": 24.0, "DD-r²SCAN": 25.0, "HISS": 24.0, "r²SCAN": 23.0}}, {"charge": -3, "net_spin_μB": 1, "structure_in_HSE06": "One O lies 0.74 Å from a 3-fold site of O, with 1 O at 1.42 Å and 2 Zr at 2.10 to 2.13 Å. A 4-fold site of Si is empty, 1.87 Å from the O. A 3-fold site of O is empty, 3.22 Å from the O. The two empty sites are 1.62 Å apart.", "relaxation_energy_eV": {"HSE06": 0.9, "DD-r²SCAN": 0.96, "HISS": 0.97, "r²SCAN": 0.83}, "phonon_energy_meV": {"HSE06": 30, "DD-r²SCAN": 31, "HISS": 32, "r²SCAN": 30}, "Huang_Rhys_factor": {"HSE06": 23.0, "DD-r²SCAN": 25.0, "HISS": 24.0, "r²SCAN": 21.0}}], "electron_capture": {"reaction": "v_Si(-2) + e⁻ → v_Si(-3)", "centre": "repulsive", "energy_released_eV": {"HSE06": 0.68, "DD-r²SCAN": 1.29, "HISS": 0.94, "r²SCAN": 0.38}, "barrier_on_the_curves_eV": {"HSE06": 0.02, "DD-r²SCAN": 0.03, "HISS": 0.0, "r²SCAN": 0.07}, "Marcus's_barrier_eV": {"HSE06": 0.02, "DD-r²SCAN": 0.02, "HISS": 0.0, "r²SCAN": 0.07}, "emitted_light_eV": {"DD-r²SCAN": 0.33}, "absorbed_light_that_frees_the_carrier_eV": {"HSE06": 1.67, "DD-r²SCAN": 2.34, "HISS": 1.99, "r²SCAN": 1.32}, "doubts_on_the_cross_section": "A point charge overstates the repulsion of so heavy or weakly screened a carrier.", "direct_multiphonon_cross_section_at_300_K_cm²": {"HSE06": 3.1e-22, "DD-r²SCAN": 2.6e-22, "HISS": 4.8e-22, "r²SCAN": 4.4e-23}, "its_range_among_the_hybrids_in_decades": 0.3, "in_HSE06": {"coupling_eV_per_u½Å": 0.019, "coupling_taken_at": "v_Si(-3)", "Sommerfeld_factor_at_300_K": 4.7e-08, "coefficient_at_300_K_cm³_per_s": 1.7e-15, "cross_section_cm²": {"150 K": 2.2e-24, "450 K": 3.1e-21}, "its_activation_energy_near_300_K_eV": 0.16}}, "hole_capture": {"reaction": "v_Si(-3) + h⁺ → v_Si(-2)", "centre": "attractive", "energy_released_eV": {"HSE06": 5.78, "DD-r²SCAN": 6.39, "HISS": 6.47, "r²SCAN": 4.86}, "barrier_on_the_curves_eV": {"HSE06": "over 2.5", "DD-r²SCAN": "over 2.5", "HISS": "over 2.5", "r²SCAN": "over 2.5"}, "Marcus's_barrier_eV": {"HSE06": "over 2.5", "DD-r²SCAN": "over 2.5", "HISS": "over 2.5", "r²SCAN": "over 2.5"}, "emitted_light_eV": {"HSE06": 4.79, "DD-r²SCAN": 5.34, "HISS": 5.42, "r²SCAN": 3.91}, "its_width_at_0_K_eV": {"HSE06": 0.54, "DD-r²SCAN": 0.55, "HISS": 0.55, "r²SCAN": 0.53}, "absorbed_light_that_frees_the_carrier_eV": {"DD-r²SCAN": 7.35}, "doubts_on_the_cross_section": "In HSE06 the capture releases over three times its relaxation energy, where one vibration gives far too little, and other routes usually take over. An attractive centre often captures much faster through its hydrogen-like states.", "direct_multiphonon_cross_section_at_300_K_cm²": {"HSE06": "under 1e-24", "DD-r²SCAN": "under 1e-24", "HISS": "under 1e-24", "r²SCAN": "under 1e-24"}, "in_HSE06": {"coupling_eV_per_u½Å": 0.0047, "coupling_taken_at": "v_Si(-2)", "Sommerfeld_factor_at_300_K": 59.0}}, "agreement_between_methods": {"the_level_lies": {"in the gap's upper half": "HSE06, DD-r²SCAN, HISS and r²SCAN"}, "the_lower_barrier_on_the_curves_is": {"the electron's": "HSE06, DD-r²SCAN, HISS and r²SCAN"}, "the_electron's_capture_is": {"not inverted": "HSE06, HISS and r²SCAN", "inverted": "DD-r²SCAN"}, "the_hole's_capture_is": {"inverted": "HSE06, DD-r²SCAN, HISS and r²SCAN"}, "range_of_λ_among_the_hybrids_as_percent_of_its_mean": 7}, "atoms_in_HSE06": {"orbital_that_takes_the_carrier": "By Löwdin's projections at x = 0.5 and one k-point, which can make like atoms differ, it has 59% on Zr3 (mostly d) and 22% on Zr4 (mostly d), and 2% on the half of the atoms that is furthest from the defect.", "columns": "atom | place at x = 0, in Å from the defect's middle | move to x = 1, in Å | moments at x = 0 and 1, in μB | Bader charges likewise", "nearest_atoms": ["O1 | -0.86 0.90 1.10 | -0.01 0.00 0.01 | 0.00 0.00 | -0.64 -0.64", "O2 | -0.85 -0.52 1.01 | -0.01 0.00 0.03 | 0.00 0.01 | -0.66 -0.65", "O3 | 1.73 0.13 1.12 | 0.01 0.01 0.01 | 0.00 0.00 | -1.21 -1.21", "O4 | 0.43 1.38 -1.35 | 0.01 0.00 0.04 | 0.00 0.02 | -1.20 -1.21", "Zr1 | -2.80 0.17 1.49 | 0.00 0.00 0.01 | 0.00 0.00 | 2.74 2.74", "Zr2 | 0.45 0.16 2.62 | 0.00 0.00 0.01 | 0.00 0.00 | 2.75 2.75", "Zr3 | 0.43 -3.32 -1.50 | 0.00 0.14 -0.06 | 0.00 0.54 | 2.77 2.36", "O5 | 0.43 -1.91 -3.23 | 0.00 0.02 -0.14 | 0.00 0.03 | -1.55 -1.59", "Zr4 | 0.42 0.36 -3.01 | 0.00 -0.10 0.06 | 0.00 0.22 | 2.75 2.65", "O6 | 0.53 2.35 2.61 | 0.00 0.00 0.01 | 0.00 0.00 | -1.52 -1.53", "O7 | -1.67 0.13 3.40 | 0.00 0.00 0.01 | 0.00 0.00 | -1.55 -1.55", "O8 | -2.93 1.38 -0.47 | -0.01 0.00 0.00 | 0.00 0.00 | -1.53 -1.53", "O9 | -2.97 2.30 1.90 | 0.00 0.00 0.00 | 0.00 0.00 | -1.54 -1.54", "O10 | -0.79 3.49 0.42 | -0.01 0.00 0.01 | 0.00 0.00 | -1.53 -1.53", "O11 | 1.62 -3.12 0.34 | 0.03 -0.01 0.04 | 0.00 0.01 | -1.53 -1.54", "O12 | -0.77 -3.15 0.37 | -0.03 0.00 0.04 | 0.00 0.01 | -1.52 -1.54", "O13 | 0.42 2.33 -3.59 | 0.00 -0.04 0.03 | 0.00 0.01 | -1.53 -1.54", "O14 | -0.80 0.18 -4.95 | -0.01 -0.02 0.00 | 0.00 0.00 | -1.54 -1.54", "O15 | 0.44 -5.30 -1.10 | 0.00 0.02 0.01 | 0.00 0.02 | -1.50 -1.54"]}, "curves_in_HSE06": {"columns": "x | Q in u½Å | the cell's energy in eV above its own minimum, of v_Si(-2) | of v_Si(-3). Brackets mark a point that the curve leaves out, as one charge's electrons are changing their state there or before it, and a dash one that wasn't obtained.", "points": ["-1.83 | -4.32 | 2.610 | –", "-1.36 | -3.20 | 1.408 | –", "-0.90 | -2.12 | 0.607 | (1.786)", "-0.44 | -1.04 | 0.144 | (1.215)", "0.00 | 0.00 | 0.000 | 0.605", "0.25 | 0.59 | 0.045 | 0.341", "0.50 | 1.18 | 0.178 | 0.152", "0.75 | 1.77 | 0.397 | 0.038", "1.00 | 2.35 | 0.700 | 0.000", "1.48 | 3.48 | 1.512 | 0.139", "2.00 | 4.71 | 2.717 | 0.598", "2.54 | 5.97 | 4.284 | 1.400", "3.09 | 7.28 | 6.250 | 2.605"]}, "host_crystal": {"primitive_cell_Å": ["3.3114 3.3114 2.9940", "-3.3114 -3.3114 2.9940", "3.3114 -3.3114 -2.9940"], "supercell_matrix": [[-3, -2, -2], [2, 0, -1], [0, -1, 2]], "nearest_image_Å": 13.8, "means_over_directions_in_r²SCAN": {"optical_permittivity": 3.89, "static_permittivity": 12.4, "mean_longitudinal_optical_phonon_meV": 97}, "masses_of_one_band_and_valley_in_HSE06": {"electron": {"density_of_states": 4.3, "harmonic_mean": 3.1}, "hole": {"density_of_states": 3.8, "harmonic_mean": 2.2}}}, "notes_on_the_results": {"notes_with_values_in_HSE06_unless_they_name_another_method": ["v_Si(-2) is never the lowest charge (a negative U), by at least 0.35 eV: -1 and -4 are equal at 2.93 eV from the valence band's edge.", "This v_Si(-3) lies 3.04 eV above the lowest that was found at that charge, and so is metastable. The level between the two charges' lowest states is at 2.74 eV from the valence band's edge.", "v_Si(-3) is never the lowest charge (a negative U), by at least 0.16 eV: -1 and -4 are equal at 2.93 eV from the valence band's edge."]}, "run_times": ["HSE06 relaxation and search for lower electronic states in our DFT code, 4 runs (179 atoms): 26 to 45 s each on one H100.", "HSE06 in our DFT code: both charges' relaxations, the points of both curves, and the searches for lower electronic states (179 atoms): 187 s on one H100.", "HSE06 relaxation of the perfect supercell, and band edges in the primitive cell, in our DFT code (180 atoms): 14 s on one H100.", "HSE06 electron–phonon couplings with the band edges in our DFT code (179 atoms): 208 s on one H100.", "DD-r²SCAN in our DFT code: both charges' relaxations, the points of both curves, and the searches for lower electronic states (179 atoms): 369 s on one H100.", "DD-r²SCAN relaxation of the perfect supercell, and band edges in the primitive cell, in our DFT code (180 atoms): 16 s on one H100.", "HISS in our DFT code: both charges' relaxations, the points of both curves, and the searches for lower electronic states (179 atoms): 240 s on one H100.", "HISS relaxation of the perfect supercell, and band edges in the primitive cell, in our DFT code (180 atoms): 27 s on one H100.", "r²SCAN in our DFT code: both charges' relaxations, the points of both curves, and the searches for lower electronic states (179 atoms): 1,049 s on 32 vCPUs (AMD EPYC 9755).", "r²SCAN relaxation of the perfect supercell, and band edges in the primitive cell, in our DFT code (180 atoms): 18 s on 32 vCPUs (AMD EPYC)."]}